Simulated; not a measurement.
{"formula": "C14H12Br2CdN4S2", "space_group": "P-1", "property": "relaxed structure and formation energy", "method": {"name": "r²SCAN+rVV10", "program": "dft", "known_error": "On molecular and organic crystals with hydrogen in our tests, none with a Hubbard U, it put 14 formation energies 0.1 eV per atom below their measured enthalpies, and made volumes 5% too small, on average. Its competing phases and elements may have used any of our builds. Put on one zero, their energies agreed within 0.13 meV per atom in nine of ten, but about one magnetic run in fifty ended in another state."}, "notes": ["The hull is built from a list of measured and predicted phases of these elements, in the same method. Most of those were relaxed by a learned potential and then loosely by DFT, which in a few left the potential's cell as it was.", "The formation energy leaves out zero-point energy, which matters with so much hydrogen, and in our tests those of compounds rich in N–H bonds lay 0.06 to 0.19 eV per atom below their measured enthalpies.", "The cohesive energy is relative to free atoms, and not to free molecules.", "An organic compound can lie far above the hull and still keep, since its bonds change only over high barriers.", "The groups are judged by their atoms' distances, and leave out bonds to metals.", "A label such as C1 counts that element's sites, in the structure's order.", "Our list of phases has no other structure of this formula, so none was compared."], "caution": "Some of these results are doubtful; see the notes after them.", "values": {"formation_energy_eV_per_atom": -0.073, "energy_above_hull_meV_per_atom": 240, "cohesive_energy_eV_per_atom": 4.8, "band_gap_eV": 1.64, "gap_is_direct": true, "least_direct_gap_eV": 1.64, "density_g_per_cm3": 2.22, "volume_Å3_per_atom": 12.26, "magnetic_order": "none", "covalent_groups_of_non_metals_per_formula_unit": {"C12H12N2": 1, "CNS": 2}, "dimensions_of_bonding": 0, "is_polar": false, "nearest_neighbours_Å": {"N–H": 1.03, "C–H": 1.08, "C–N": 1.17, "C–C": 1.35, "C–S": 1.62, "Cd–N": 2.26, "H–Br": 2.54, "Cd–Br": 2.6}, "neighbours": {"Cd": "1 N at 2.26 Å, 3 Br (1 at 2.60, 1 at 2.66 and 1 at 2.90 Å) and 1 S at 2.63 Å [CdNBr₃S trigonal bipyramid]", "C1, C6, C10 and C14": "1 H at 1.08 to 1.09 Å, 1 N at 1.34 to 1.35 Å and 1 C at 1.37 to 1.38 Å (N–C–C 120°)", "C2, C5, C7, C8, C9 and C12": "1 H at 1.08 to 1.09 Å and 2 C at 1.35 to 1.45 Å (C–C–C 119 to 125°)", "C3 and C13": "1 N at 1.17 to 1.18 Å and 1 S at 1.62 to 1.65 Å (N–C–S 178°)", "C4 and C11": "3 C at 1.40 to 1.45 Å", "N1": "1 C at 1.18 Å and 1 Cd at 2.26 Å (C–N–Cd 151°)", "N2 and N3": "1 H at 1.03 to 1.05 Å and 2 C at 1.34 to 1.35 Å (C–N–C 122°)", "N4": "1 C at 1.17 Å", "H1, H2, H4, H5, H6, H7, H8, H9, H11 and H12": "1 C at 1.08 to 1.09 Å", "H3": "1 N at 1.03 Å, facing 1 Br at 2.54 Å (N–H···Br 139°)", "H10": "1 N at 1.05 Å, facing 1 N at 1.71 Å (N–H···N 178°)", "S1": "1 C at 1.62 Å", "S2": "1 C at 1.65 Å and 1 Cd at 2.63 Å (C–S–Cd 107°)", "Br1": "2 Cd at 2.66 and 2.90 Å (91° apart)", "Br2": "1 H at 2.54 Å (bonded to another atom) and 1 Cd at 2.60 Å"}, "shortest_distances_of_other_pairs_Å": {"Cd–Cd": 3.98}, "lowest_mixture_of_other_formulas": [{"formula": "C", "share_of_atoms": 0.381}, {"formula": "NH4Br", "space_group": "P-43m", "share_of_atoms": 0.343, "formation_energy_eV_per_atom": -0.6, "structure_is_from": "the Materials Project"}, {"formula": "C3H6N6", "space_group": "P2_1/c", "share_of_atoms": 0.095, "formation_energy_eV_per_atom": -0.23}, {"formula": "(NH4)2S5", "space_group": "P2_1/c", "share_of_atoms": 0.071, "formation_energy_eV_per_atom": -0.3, "structure_is_from": "the Materials Project"}, {"formula": "CdS", "space_group": "P6_3mc", "share_of_atoms": 0.057, "formation_energy_eV_per_atom": -0.786, "structure_is_from": "the Materials Project"}, {"formula": "(NH4)2S", "space_group": "Fm-3m", "share_of_atoms": 0.052, "formation_energy_eV_per_atom": -0.377, "structure_is_from": "OQMD"}], "energy_above_that_mixture_meV_per_atom": 240}, "structure": {"cell": {"a": 7.054, "b": 9.186, "c": 14.066, "alpha": 103.18, "beta": 99.74, "gamma": 98.51}, "sites": [["Cd", "2i", 0.1608, 0.0324, 0.1366], ["C", "2i", 0.0904, 0.5796, 0.8124], ["C", "2i", 0.1111, 0.4607, 0.7382], ["C", "2i", 0.1317, 0.2265, 0.3639], ["C", "2i", 0.1983, 0.3423, 0.7623], ["C", "2i", 0.2189, 0.2207, 0.6813], ["C", "2i", 0.2383, 0.4715, 0.9352], ["C", "2i", 0.245, 0.972, 0.5085], ["C", "2i", 0.2624, 0.3501, 0.8638], ["C", "2i", 0.2711, 0.089, 0.6915], ["C", "2i", 0.2748, 0.8559, 0.435], ["C", "2i", 0.2939, 0.9697, 0.6093], ["C", "2i", 0.3692, 0.8449, 0.6304], ["C", "2i", 0.3956, 0.413, 0.2378], ["C", "2i", 0.3964, 0.7314, 0.554], ["N", "2i", 0.1422, 0.1254, 0.2974], ["N", "2i", 0.1536, 0.5819, 0.9083], ["N", "2i", 0.3506, 0.7397, 0.4592], ["N", "2i", 0.4126, 0.5055, 0.3128], ["H", "2i", 0.0277, 0.6751, 0.7985], ["H", "2i", 0.0603, 0.461, 0.6611], ["H", "2i", 0.1493, 0.6747, 0.9639], ["H", "2i", 0.1848, 0.0641, 0.4867], ["H", "2i", 0.1883, 0.2425, 0.608], ["H", "2i", 0.2425, 0.8523, 0.3562], ["H", "2i", 0.2853, 0.4856, 1.0146], ["H", "2i", 0.3005, 0.0667, 0.7645], ["H", "2i", 0.3323, 0.2634, 0.8876], ["H", "2i", 0.3728, 0.6512, 0.4024], ["H", "2i", 0.4063, 0.8364, 0.7067], ["H", "2i", 0.4545, 0.633, 0.566], ["S", "2i", 0.118, 0.3622, 0.4572], ["S", "2i", 0.3785, 0.2874, 0.1309], ["Br", "2i", 0.2157, 0.97, 0.9323], ["Br", "2i", 0.261, 0.7759, 0.1521]], "relaxed_in": "r²SCAN+rVV10", "before_relaxation": {"source": "a measured one from the Crystallography Open Database", "space_group": "P-1", "cell": {"a": 7.343, "b": 9.238, "c": 14.238, "alpha": 103.57, "beta": 99.86, "gamma": 98.14}, "sites": [["Cd", "2i", 0.1588, 0.0362, 0.1368], ["C", "2i", 0.1088, 0.5747, 0.8103], ["C", "2i", 0.1274, 0.4554, 0.739], ["C", "2i", 0.1344, 0.2272, 0.3636], ["C", "2i", 0.2063, 0.3387, 0.7631], ["C", "2i", 0.2254, 0.2145, 0.6805], ["C", "2i", 0.2451, 0.4712, 0.9328], ["C", "2i", 0.2491, 0.9658, 0.5055], ["C", "2i", 0.2663, 0.348, 0.8631], ["C", "2i", 0.275, 0.0884, 0.6883], ["C", "2i", 0.2759, 0.8477, 0.4335], ["C", "2i", 0.2966, 0.9681, 0.6044], ["C", "2i", 0.3697, 0.8469, 0.6275], ["C", "2i", 0.3868, 0.4087, 0.2359], ["C", "2i", 0.3934, 0.7317, 0.5537], ["N", "2i", 0.1465, 0.1309, 0.2974], ["N", "2i", 0.1686, 0.5805, 0.9051], ["N", "2i", 0.3479, 0.7343, 0.4601], ["N", "2i", 0.3993, 0.5008, 0.3075], ["H", "2i", 0.0545, 0.6525, 0.7931], ["H", "2i", 0.0864, 0.452, 0.6729], ["H", "2i", 0.1571, 0.6574, 0.9498], ["H", "2i", 0.1986, 0.0448, 0.4878], ["H", "2i", 0.1994, 0.2284, 0.6173], ["H", "2i", 0.2446, 0.8465, 0.3671], ["H", "2i", 0.2844, 0.4783, 0.9996], ["H", "2i", 0.2987, 0.0723, 0.751], ["H", "2i", 0.3201, 0.2714, 0.8823], ["H", "2i", 0.3651, 0.6607, 0.4149], ["H", "2i", 0.4022, 0.8444, 0.693], ["H", "2i", 0.4421, 0.6505, 0.5692], ["S", "2i", 0.1164, 0.3596, 0.4568], ["S", "2i", 0.3742, 0.2802, 0.1306], ["Br", "2i", 0.2005, 0.9669, 0.9286], ["Br", "2i", 0.2514, 0.7809, 0.149]]}}, "measured": ["Measured at an unlisted temperature: a = 7.343 Å, b = 9.238 Å, c = 14.238 Å, α = 103.57°, β = 99.86° and γ = 98.14° (Jia et al., CrystEngComm, 2012; COD 7214931). The relaxed volume is 5.5% smaller. In the measured cell, the relaxed fractional coordinates put every atom but H within 0.16 Å of its measured place, and every H within 0.32 Å. A measured place of H is often rough, above all where it was found with X-rays, which hardly see H and put it too near the atom that it is bonded to. One C atom's nearest N in the measured crystal lies at 1.14 Å, and in the relaxed one those two lie 1.17 Å apart. Either the calculation or the measurement may be at fault, since published coordinates are often much less sure than the cell."], "notes_on_the_results": {"notes": ["DFT reaches this structure both by itself and after a learned potential has taken the relaxation's first steps. No distortion of lower symmetry was looked for, except any that an order of spins or orbitals brings, so the crystal may be unstable against one.", "Its volume ends 6% smaller than in the measured structure from which it began. The calculation leaves out thermal and zero-point expansion.", "Through its 1 N, 1 S and 3 Br, Cd shares an edge with 1 Cd. That count leaves out C.", "The strongest bonds, judged by their lengths, form separate C₁₂H₁₂N₂ and Cd₂C₄N₄S₄Br₄ groups, and the shortest contact between those is N–H at 1.71 Å. Between atoms other than H it is N–N at 2.76 Å.", "The formation energy is relative to hcp Cd, graphite, N₂ molecules, H₂ molecules, orthorhombic S₈ and solid Br₂.", "No moments survive from a start with parallel spins.", "The band gap is direct, at the zone-boundary point k = (0.5, 0, −0.5). Here k is in the reciprocal axes of the conventional cell.", "In our tests on crystals of molecules, so narrow a gap in r²SCAN+rVV10 was typically 25 to 40% narrower than HSE06's, which may itself be too narrow."]}, "run_times": {"relaxation_and_ground_state": ["The learned potential PET-MAD, first guess at the structure, which DFT may not use (70 atoms): 52 s on 4 vCPUs (AMD EPYC).", "r²SCAN+rVV10 single point, 2 runs (70 atoms, 12 k-points, spin-polarised): 19 to 25 s each on 16 vCPUs (Intel Xeon).", "r²SCAN+rVV10 relaxation, 4 runs (70 atoms): from 17 s (18 k-points, 2 steps) to 45 s (12 k-points, 9 steps) on 16 vCPUs, summing to 2.2 min.", "r²SCAN+rVV10 single point with band energies, 3 runs (70 atoms, 18 k-points): from 15 s (bands at 30 k-points) to 60 s (bands at 69 k-points) on 16 vCPUs, summing to 2.0 min.", "Together these used 82 vCPU-minutes."]}}